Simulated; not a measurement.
{"formula": "GaAs", "space_group": "Pa-3", "property": "phonon spectrum", "method": {"name": "harmonic phonons by finite displacements in r²SCAN", "program": "The DFT code for the forces and phonopy 4.13 for the interpolation, with our own scripts for the force constants and sums", "known_error": "In our tests on crystals that r²SCAN makes metals without moments, the entropy at 298 K was typically 2% from the measured one and at worst 13% too low (13 crystals), the highest optical frequency at Γ, without any longitudinal shift, typically 4% and at worst 14% (14), and the zone's boundary wasn't tested."}, "notes": ["The force constants are from frozen waves at 4 distinct wavevectors, on a superlattice that is at least 13 Å across.", "The electrons are smeared by 0.15 eV, which weakens any anomaly that comes from the Fermi surface.", "The sums over the modes are given whether or not the crystal survives to each temperature, and leave out anharmonicity, thermal expansion and the electrons' part.", "The k-points can move a metal's low modes far: in our tests a denser mesh raised one by half in one metal, and made a large imaginary one real in another.", "An instability that the Fermi surface causes between the calculated wavevectors could be missed, as could a weak one to a uniform strain.", "The Debye temperature is that of a Debye spectrum with the same mean frequency, and can lie far from the usual one, which rests on the sound waves.", "The dispersion's lines are in the reciprocal axes of the conventional cell, and run from Γ up to the wave that doubles the primitive cell. A point with * is interpolated, which is least sure for the lowest branches, and can make a real mode imaginary."], "caution": "Some of these results are doubtful; see the notes after them.", "values": {"has_imaginary_modes": false, "highest_frequency_cm-1": 261, "optical_frequencies_at_gamma_cm-1": [72, 76, 76, 91, 91, 91, 91, 91, 91, 94, 94, 94, 103, 103, 105, 161, 161, 161, 167, 167, 167, 208, 208, 208, 216, 216, 216, 226, 226, 233, 233, 233, 238, 238, 244, 244, 244, 245, 249, 252, 252, 252, 255, 255, 255], "frequencies_at_zone_boundary_cm-1": {"X": [58, 58, 62, 62, 75, 75, 77, 77, 81, 81, 90, 90, 104, 104, 104, 104, 109, 109, 134, 134, 168, 168, 195, 195, 196, 196, 202, 202, 225, 225, 230, 230, 231, 231, 236, 236, 242, 242, 244, 244, 248, 248, 253, 253, 254, 254, 261, 261], "M": [72, 72, 72, 72, 74, 74, 74, 74, 82, 82, 82, 82, 96, 96, 96, 96, 140, 140, 140, 140, 166, 166, 166, 166, 208, 208, 208, 208, 228, 228, 228, 228, 233, 233, 233, 233, 244, 244, 244, 244, 249, 249, 249, 249, 257, 257, 257, 257], "R": [76, 76, 76, 76, 82, 82, 82, 82, 85, 85, 85, 85, 88, 88, 88, 88, 146, 146, 146, 146, 157, 157, 157, 157, 217, 217, 217, 217, 226, 226, 226, 226, 230, 230, 230, 230, 243, 243, 243, 243, 251, 251, 251, 251, 255, 255, 255, 255]}, "dispersion_cm-1": {"(ζ, 0, 0)": {"ζ = 0": [0, 0, 0, 72, 76, 76, 91, 91, 91, 91, 91, 91, 94, 94, 94, 103, 103, 105, 161, 161, 161, 167, 167, 167, 208, 208, 208, 216, 216, 216, 226, 226, 233, 233, 233, 238, 238, 244, 244, 244, 245, 249, 252, 252, 252, 255, 255, 255], "ζ = 1/4*": [33, 34, 57, 70, 74, 80, 81, 83, 84, 84, 88, 91, 93, 95, 100, 102, 103, 118, 141, 149, 164, 175, 181, 184, 187, 208, 208, 209, 219, 225, 228, 231, 232, 233, 235, 238, 238, 243, 244, 246, 246, 250, 251, 252, 254, 254, 256, 257], "ζ = 1/2": [58, 58, 62, 62, 75, 75, 77, 77, 81, 81, 90, 90, 104, 104, 104, 104, 109, 109, 134, 134, 168, 168, 195, 195, 196, 196, 202, 202, 225, 225, 230, 230, 231, 231, 236, 236, 242, 242, 244, 244, 248, 248, 253, 253, 254, 254, 261, 261]}, "(ζ, ζ, 0)": {"ζ = 0": [0, 0, 0, 72, 76, 76, 91, 91, 91, 91, 91, 91, 94, 94, 94, 103, 103, 105, 161, 161, 161, 167, 167, 167, 208, 208, 208, 216, 216, 216, 226, 226, 233, 233, 233, 238, 238, 244, 244, 244, 245, 249, 252, 252, 252, 255, 255, 255], "ζ = 1/4*": [46, 47, 70, 75, 75, 77, 79, 82, 84, 85, 87, 89, 91, 92, 93, 100, 106, 127, 138, 153, 164, 166, 186, 187, 188, 196, 210, 211, 225, 227, 229, 230, 233, 234, 235, 236, 238, 242, 245, 246, 247, 250, 252, 252, 253, 256, 256, 257], "ζ = 1/2": [72, 72, 72, 72, 74, 74, 74, 74, 82, 82, 82, 82, 96, 96, 96, 96, 140, 140, 140, 140, 166, 166, 166, 166, 208, 208, 208, 208, 228, 228, 228, 228, 233, 233, 233, 233, 244, 244, 244, 244, 249, 249, 249, 249, 257, 257, 257, 257]}, "(ζ, ζ, ζ)": {"ζ = 0": [0, 0, 0, 72, 76, 76, 91, 91, 91, 91, 91, 91, 94, 94, 94, 103, 103, 105, 161, 161, 161, 167, 167, 167, 208, 208, 208, 216, 216, 216, 226, 226, 233, 233, 233, 238, 238, 244, 244, 244, 245, 249, 252, 252, 252, 255, 255, 255], "ζ = 1/4*": [54, 54, 74, 74, 74, 76, 79, 79, 82, 88, 88, 89, 94, 94, 100, 100, 100, 134, 147, 147, 155, 168, 181, 181, 198, 198, 202, 224, 224, 225, 229, 231, 231, 234, 234, 238, 238, 242, 245, 245, 248, 251, 252, 252, 252, 255, 256, 256], "ζ = 1/2": [76, 76, 76, 76, 82, 82, 82, 82, 85, 85, 85, 85, 88, 88, 88, 88, 146, 146, 146, 146, 157, 157, 157, 157, 217, 217, 217, 217, 226, 226, 226, 226, 230, 230, 230, 230, 243, 243, 243, 243, 251, 251, 251, 251, 255, 255, 255, 255]}}, "density_of_states": {"bin_width_cm-1": 20, "percent_of_modes": [0, 0, 2, 13, 16, 3, 3, 4, 6, 3, 7, 18, 23, 0]}, "mean_frequency_cm-1": 170, "mean_frequency_by_element_cm-1": {"Ga": 164, "As": 177}, "debye_temperature_of_the_mean_frequency_K": 326, "widest_gap_cm-1": 0, "zero_point_energy_meV_per_atom": 31.6, "vibrational_free_energy_meV_per_atom": {"50 K": 31, "100 K": 27, "200 K": 8, "298 K": -21, "600 K": -155, "1000 K": -393}, "vibrational_entropy_J_per_K_mol_atoms": {"50 K": 3.6, "100 K": 11.3, "200 K": 24.5, "298 K": 33.5, "600 K": 50.4, "1000 K": 63.0}, "isochoric_heat_capacity_J_per_K_mol_atoms": {"50 K": 7.2, "100 K": 15.4, "200 K": 21.7, "298 K": 23.4, "600 K": 24.5, "1000 K": 24.8}, "isochoric_specific_heat_at_298_K_J_per_g_K": 0.323, "mean_on_site_force_constant_N_per_m": {"Ga": 132, "As": 160}, "rms_displacement_along_one_axis_at_298_K_Å": {"Ga": 0.093, "As": 0.084}, "rms_displacement_along_one_axis_at_0_K_Å": {"Ga": 0.044, "As": 0.04}}, "measured": ["Measured on GaAs (F-43m): Debye temperature 347 K (calorimetric, heat capacity from 1 to 30 K).", "Measured on GaAs (zincblende, F-43m): Debye temperature 344 K (300 K).", "Measured on GaAs (F-43m): Debye temperature 360 K (effective value at 300 K).", "Measured on GaAs (zincblende, F-43m): heat capacity 50.6 J/(mol K) (300 K).", "Measured on GaAs (F-43m): heat capacity 48.4 J/(mol K), or 24.2 J/(K·mol of atoms) (298 K).", "Measured on GaAs (F-43m): highest zone-centre phonon 267.5 cm⁻¹ (zone-centre TO phonon).", "Measured on GaAs (F-43m): highest zone-centre phonon 269.1 cm⁻¹ (polycrystal, 295 K, micro-Raman).", "Measured on Ga0.5As0.5 (alloy, F-43m): standard entropy 32.09 J/(mol K) (298 K, handbook value).", "Measured on GaAs (F-43m): standard entropy 64.1 J/(mol K) (298.15 K, adiabatic calorimetry).", "Measured on GaAs (F-43m): standard entropy 64.2 J/(mol K) (298 K)."], "structure": {"cell": {"a": 6.961}, "sites": [["Ga", "8c", 0.1573, 0.1573, 0.1573], ["As", "8c", 0.3574, 0.3574, 0.3574]], "relaxed_in": "r²SCAN", "starting_structure": "a calculated one from the Open Quantum Materials Database"}, "ground_state": {"method": "r²SCAN", "program": "dft", "energy_above_hull_meV_per_atom": 164, "magnetic_order": "none"}, "notes_on_the_results": {"notes": ["The zone's boundary is listed only where a wave doubles the cell. The softest mode there has 51% of its kinetic energy on Ga and 49% on As, and moves the atoms mostly across the wavevector.", "The spectrum has no gap wider than 6 cm⁻¹.", "It's calculated as a metal, without LO–TO splitting, so if the real crystal has a gap, the top of each band of modes may be too low.", "The remaining notes are on the crystal's structure and ground state.", "The crystal lies 164 meV per atom above another structure of this formula, a measured one (COD 9008845) in space group F-43m.", "The ground state's bands, in r²SCAN, touch or overlap only slightly, and that functional can close a real gap."]}, "run_times": {"this_property": ["r²SCAN single point (16 atoms, 256 k-points): 28 s on 4 vCPUs (AMD EPYC).", "r²SCAN single point, 18 runs: from 36 s (16 atoms, 256 k-points) to 2.0 min (32 atoms, 128 k-points) on 16 vCPUs (AMD EPYC), summing to 25 min.", "phonopy, phonon spectrum and thermal properties from given force constants (16 atoms): 2 s on 4 vCPUs (AMD EPYC).", "phonopy, phonon density of states from given force constants (16 atoms): 2 s on 4 vCPUs (AMD EPYC).", "phonopy, phonon dispersion from given force constants (16 atoms): 2 s on 4 vCPUs (AMD EPYC).", "Together these used 6.8 vCPU-hours."]}}